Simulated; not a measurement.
{"formula": "UHfN2", "space_group": "R-3m", "property": "optical response and colour of a metal", "method": {"name": "r²SCAN", "program": "dft", "known_error": "In our tests on 21 metals, its reflectance near 633 nm missed the measured one by 4 percentage points in the median, but by 19 to 28 in copper, TiN and AuAl₂, and in an earlier test by 38 in VN."}, "notes": ["The spectrum is that of independent particles, without local fields or spin–orbit coupling. The free electrons' damping isn't calculated, but taken as 0.1 eV. The transitions between bands are smeared by 0.1 eV, and their lifetimes, which would smooth peaks and dips, are left out.", "A reflectance is a flat surface's at normal incidence, and the colour is that of its mirror reflection in daylight. They and ε are means over polarisations. The film is free-standing and has that mean ε, and the sunlight is AM1.5G. The sphere is far smaller than the wavelength, and a value for a range is a mean over photon energy. The dip is the lowest clear local minimum from 390 to 750 nm, and its place is only rough.", "These are the figures of the magnetic order that is given, and can change much with that order. The plasma energy and colour can be far off if the moments are false. Correlation, which makes the electrons of a narrow f band heavier, is left out, so the real plasma energies are probably lower. r²SCAN misplaces the f levels of uranium, so the transitions from or to them are unreliable.", "The lowest plasmon is taken as the first energy at which ε₁ rises through zero with an ε₂ under 2, or under 5 if that zero is sharp. The strongest peak of energy loss can lie far higher. Over 8 eV ε₁ often grazes zero, so the plasmon can be many eV wide, and another zero could have counted. Its energy hasn't been tested against measurement.", "The remaining notes are on the crystal's structure and ground state.", "A partly filled 5f shell has several states in r²SCAN, and a calculation can end in one that is up to 0.1 eV per atom above the lowest, with another gap and another ranking of the magnetic orders. In our tests, r²SCAN's volumes for metals with moments on uranium ran from 4% too small to 7% too large. In our tests against measurement, r²SCAN bound U₂N₃ too strongly, by 0.12 to 0.15 eV per atom, though it had UN's formation energy right.", "DFT can miss strong correlation in the 5f bands of uranium, so the real states at the Fermi level may be quite different.", "r²SCAN can give a metal moments that are too large, or that the real one lacks, and can choose the wrong order."], "caution": "The crystal's structure or ground state is in some doubt; see the notes after the results.", "values": {"unscreened_plasma_energy_of_free_electrons_eV": 4.32, "least_unscreened_plasma_energy_over_polarisations_eV": 4.05, "polarisation_of_plasmon_and_onset": "along c", "lowest_plasmon_eV": 14.99, "interband_onset_eV": null, "reflectance_percent": {"450 nm": 30, "550 nm": 43, "633 nm": 54, "650 nm": 56}, "permittivity_at_633_nm": {"ε1": -4.0, "ε2": 10}, "dip_in_reflectance": {"wavelength_nm": 440, "reflectance_percent": 29}, "interband_ε2": {"0.5 eV": 43, "0.75 eV": 54, "1 eV": 33, "1.25 eV": 24, "1.5 eV": 17, "2 eV": 9.6, "3 eV": 7.6, "5 eV": 5.7}, "plasmonic_quality_−ε1/ε2_at_633_nm": 0.39, "colour_CIELAB": {"L*": 72, "a*": 4, "b*": 16, "C*": 17}, "sunlight_absorbed_by_an_opaque_piece_percent": 44, "daylight_through_a_10_nm_film_percent": 44, "width_of_hyperbolic_range_eV": 0.0, "absorption_of_a_small_sphere_in_water_um2_per_um3": {"400 to 700 nm": 24, "700 to 1350 nm": 6.5}, "mean_interband_ε2_from_800_to_2500_nm": 34}, "structure": {"cell": {"a": 3.246, "c": 17.198}, "sites": [["U", "3a", 0, 0, 0], ["Hf", "3b", 0, 0, 0.5], ["N", "6c", 0, 0, 0.2384]], "relaxed_in": "r²SCAN", "starting_structure": "a calculated one from the Materials Project"}, "ground_state": {"method": "r²SCAN", "program": "dft", "energy_above_hull_meV_per_atom": 0, "magnetic_order": "ferromagnetic", "kind_of_order_is_decided_in_this_method": false}, "notes_on_the_results": {"notes": ["The free electrons' plasma energy is 4.32 eV (4.1 across c and 4.8 along c). The plasmon is given for light polarised along c, where the crystal conducts best. That polarisation's ε₁ first rises through zero at 2.48 eV, but with an ε₂ of 4.1 that is too damped to count as a plasmon. With such a loss a zero counts only if its width is under a fifth of its energy, and this one's width is 1.24 eV. The lowest zero that is sharp, or has little loss, is the plasmon at 14.99 eV.", "Up to 8 eV, the mean ε₂ of the transitions between bands has local peaks of 55 at 0.8 eV, 9.4 at 3.4 eV and 6.5 at 6.7 eV. For light polarised along c, the ε₂ of the transitions between bands is already over 1 at 0.3 eV, the lowest energy that is looked at, so no onset is given. A clear window, in which it stays under 1 just above the plasmon, is looked for only where the plasmon lies under 5 eV.", "At 633 nm, depending on the polarisation, it reflects 53% across c and 56% along c, a contrast of 4 points by the unrounded values.", "Between 0.5 and 5 eV, a small sphere of it in water absorbs with its most prominent peak at 2.32 eV, where its cross-section for each volume is 29 μm² per μm³ and ε is −1.3 + 4.6i for the polarisation that absorbs most. By 5 eV that cross-section has risen further, to 42. The sphere's plasmon needs ε₁ near −3.5 and a small ε₂.", "From 3.90 eV to 4.29 eV, ε₁ is negative for one polarisation and positive for another, and that is the widest of several such stretches. But to count as hyperbolic it has to be larger in size than ε₂ in both, and no such range is 0.05 eV wide. Within that stretch it comes nearest at 4.08 eV, where ε is −0.69 + 7.7i across c and 5.1 + 6.7i along c.", "The remaining notes are on the crystal's structure and ground state.", "The ground state's moments on uranium are the spins alone, without the orbital moments that spin–orbit coupling brings. The real moments on uranium, and their order, may be quite different, and in many such metals they vanish.", "The magnetic order is undecided, since the lowest states are too close to rank with confidence.", "Spin–orbit coupling takes the ground state's density of states at the Fermi level from 0.33 to 0.40 per eV per atom."]}, "run_times": {"this_property": ["r²SCAN single point with independent-particle optics (4 atoms, 4,000 k-points, 35 empty bands, k·p interpolation between the k-points, spin-polarised): 13 min on 16 vCPUs (Intel Xeon)."]}}